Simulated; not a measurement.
{"formula": "TlIn2PuI6", "space_group": "R3", "property": "relaxed structure and formation energy", "method": {"name": "r²SCAN+rVV10", "program": "dft", "known_error": "On compounds of Pa to Cm in our tests, with or without rVV10, it missed over 50 measured formation enthalpies by 0.07 to 0.08 eV per atom and 147 volumes by 2.2% on average."}, "notes": ["A learned potential took the relaxation's first steps, and DFT finished it. No distortion of lower symmetry was looked for, except any that an order of spins or orbitals brings, so the crystal may be unstable against one.", "The values with spin–orbit coupling rest on a further run, with no atom moved and the spins started along c. All the others leave it out. With Pa to Cm we haven't tested the coupling's effect on the formation energy against measurement, and it can differ much between functionals and between programs.", "The hull is built from a list of measured and predicted phases of these elements, in the same method. Most of those were relaxed by a learned potential and then loosely by DFT, which in a few left the potential's cell as it was.", "In our tests the cohesive energies of Th to Cm missed by up to 1 eV per atom.", "Without spin–orbit coupling, which lowers free atoms of Tl, Pb, Bi and Po, the cohesive energy is too high.", "The density takes Pu's mass number as 244.", "A label such as In1 counts that element's sites, in the structure's order.", "Our list of phases has no other structure of this formula, so none was compared.", "A partly filled 5f shell has several states in r²SCAN, and a calculation can end in one that is up to 0.1 eV per atom above the lowest, with another gap and another ranking of the magnetic orders.", "The moments on plutonium are the spins alone, without the orbital moment, which opposes the spin and is usually as large or larger. The real moments on plutonium, and their order, may be quite different, or they may vanish. With five 5f electrons plutonium's real moment is about 1 μB at most, and with six it is zero, so a larger spin here doesn't mean a larger real moment.", "Plutonium has no stable isotope, so this crystal is radioactive.", "r²SCAN+rVV10 can choose the wrong magnetic order, or give one to a crystal that really has none."], "caution": "Some of these results are doubtful; see the notes after them.", "values": {"formation_energy_eV_per_atom": -0.864, "energy_above_hull_meV_per_atom": 55, "cohesive_energy_eV_per_atom": 2.87, "band_gap_eV": 0.82, "gap_is_direct": false, "least_direct_gap_eV": 0.87, "density_g_per_cm3": 5.29, "volume_Å3_per_atom": 45.17, "magnetic_order": "ferromagnetic", "kind_of_order_is_decided_in_this_method": false, "net_moment_μB_per_formula_unit": 5.0, "formation_energy_with_spin_orbit_eV_per_atom": -0.824, "band_gap_with_spin_orbit_eV": 0.82, "dimensions_of_bonding": 3, "is_polar": true, "nearest_neighbours_Å": {"Pu–I": 3.09, "Tl–I": 3.4, "In–I": 3.42}, "neighbours": {"Tl": "6 I (3 at 3.40 and 3 at 3.49 Å) [TlI₆ octahedron, angles 80 to 107°]", "In1": "6 I (3 at 3.42 and 3 at 3.46 Å) [InI₆ octahedron, angles 75 to 102°]", "In2": "6 I (3 at 3.44 and 3 at 3.49 Å)", "Pu": "6 I (3 at 3.09 and 3 at 3.11 Å) [PuI₆ octahedron, angles 85 to 96°]", "I1": "1 Pu at 3.11 Å, 1 Tl at 3.40 Å and 2 In at 3.42 and 3.44 Å", "I2": "1 Pu at 3.09 Å, 2 In at 3.46 and 3.49 Å and 1 Tl at 3.49 Å"}, "lowest_mixture_of_other_formulas": [{"formula": "InI", "space_group": "Cmcm", "share_of_atoms": 0.4, "formation_energy_eV_per_atom": -0.522, "structure_is_from": "the Materials Project"}, {"formula": "PuI3", "space_group": "Cmcm", "share_of_atoms": 0.4, "formation_energy_eV_per_atom": -1.414, "structure_is_from": "the Materials Project"}, {"formula": "TlI", "space_group": "Cmcm", "share_of_atoms": 0.2, "formation_energy_eV_per_atom": -0.724, "structure_is_from": "the Materials Project"}], "energy_above_that_mixture_meV_per_atom": 55}, "structure": {"cell": {"a": 8.614, "c": 21.088}, "sites": [["Tl", "3a", 0, 0, 0], ["In", "3a", 0, 0, 0.2023], ["In", "3a", 0, 0, 0.7225], ["Pu", "3a", 0, 0, 0.5152], ["I", "9b", -0.0079, 0.7139, 0.6074], ["I", "9b", 0.0603, 0.344, 0.1024]], "relaxed_in": "r²SCAN+rVV10", "before_relaxation": {"source": "a calculated one from the Alexandria database", "space_group": "R3", "cell": {"a": 8.571, "c": 22.726}, "sites": [["Tl", "3a", 0, 0, 0], ["In", "3a", 0, 0, 0.1932], ["In", "3a", 0, 0, 0.7037], ["Pu", "3a", 0, 0, 0.5088], ["I", "9b", 0.0004, 0.7157, 0.5952], ["I", "9b", 0.053, 0.3471, 0.1004]]}}, "notes_on_the_results": {"notes": ["Through its 6 I, Tl shares a face with 1 In, edges with 3 In, and corners with 3 In and 6 Pu. Through its 6 I, In1 shares a face with 1 Tl, edges with 3 Pu, and corners with 3 Tl and 6 In (In–I–In 115 to 135°). Through its 6 I, In2 shares a face with 1 Pu, edges with 3 Tl, and corners with 6 In (In–I–In 115 to 135°) and 3 Pu. Through its 6 I, Pu shares a face with 1 In, edges with 3 In, and corners with 6 Tl and 3 In.", "The formation energy is relative to hcp Tl, fcc In, distorted δ-Pu (not its usual form, antiferromagnetic in r²SCAN+rVV10, unlike the real metal) and solid I₂.", "The magnetic order is undecided, since the lowest states are too close to rank with confidence.", "The gap depends on the order: in r²SCAN+rVV10 and on the same k-points, another state, with opposed spins and no net moment, has a gap that is 0.08 eV wider.", "A distortion to a lower symmetry strains the crystal by up to 0.3% and shifts atoms by up to 0.03 Å, which is averaged out in the structure that is given.", "The band gap is indirect, from Γ to the zone-boundary point k = (0, 0.5, 1). Both edges of the gap belong to the majority spin. The least direct gap within one spin lies at Γ. r²SCAN puts the filled 5f levels of plutonium too high and the empty ones too low, so the real gap may be much wider than r²SCAN's, as it was by 1.5 to 2 eV in our tests of three dioxides. Here k is in the reciprocal axes of the conventional cell.", "Spin–orbit coupling changes the gap by at most a third, and on average narrows the direct gaps by under a third of the least one, so the bands are taken not to be inverted by it."]}, "run_times": {"relaxation_and_ground_state": ["The learned potential PET-OMat, first guess at the structure, which DFT may not use (10 atoms): 11 s on 4 vCPUs (AMD EPYC).", "r²SCAN+rVV10 single point, 2 runs (10 atoms, spin-polarised): 1.9 min (50 k-points, light settings) and 4.1 min (25 k-points) on 4 vCPUs (Intel Xeon).", "r²SCAN+rVV10 single point, 11 runs (spin-polarised): from 19 s (10 atoms, 4×4×4 k-mesh, light settings) to 16 min (10 atoms, 108 k-points) on 16 vCPUs, summing to 50 min.", "r²SCAN+rVV10 relaxation, 5 runs (spin-polarised): from 2.5 min (10 atoms, 98 k-points, 2 steps) to 93 min (20 atoms, 24 k-points, 15 steps) on 16 vCPUs (Intel Xeon), summing to 2.6 h.", "r²SCAN+rVV10 relaxation, 3 runs (20 atoms, spin-polarised): from 31 min (64 k-points, 2 steps) to 2.8 h (24 k-points, 16 steps) on 32 vCPUs (Intel Xeon), summing to 5.2 h.", "r²SCAN+rVV10 relaxation, with its SCF unconverged, 3 runs (20 atoms, spin-polarised): from 19 min (24 k-points) to 33 min (64 k-points) on 16 vCPUs (Intel Xeon), summing to 71 min.", "r²SCAN+rVV10 single point with band energies, 3 runs (10 atoms, spin-polarised): from 7.9 min (3×3×3 k-mesh, bands at 21 k-points) to 21 min (108 k-points, bands at 229 k-points) on 16 vCPUs (Intel Xeon), summing to 44 min.", "r²SCAN+rVV10+SOC single point with band energies, 2 runs (10 atoms, 3×3×3 k-mesh): 19 min (bands at 21 k-points) and 73 min (with a search for the band edges over many further k-points) on 16 vCPUs (Intel Xeon).", "Together these used 277 vCPU-hours."]}}